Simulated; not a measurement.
{"formula": "Cs4RbTlBi2", "space_group": "P-6m2", "property": "band gap", "method": {"name": "HSE06, without phonons or spin–orbit coupling, but for the values that name the coupling", "program": "dft", "known_error": "In our tests HSE06 closed several narrow gaps, of up to 0.3 eV, and an optical one of 0.75 eV. A zero can also be false where the real crystal has a lower symmetry."}, "notes": ["The change that spin–orbit coupling makes to the gap is from HSE06 made self-consistent with it.", "A gap that the coupling opens usually lies between inverted bands."], "caution": "The crystal's structure or ground state is in some doubt; see the notes after the results.", "values": {"band_gap_eV": 0.0, "band_gap_with_spin_orbit_eV": 0.13}, "structure": {"cell": {"a": 6.211, "c": 12.044}, "sites": [["Cs", "2g", 0, 0, 0.3364], ["Cs", "2h", "1/3", "2/3", 0.1659], ["Rb", "1e", "2/3", "1/3", 0], ["Tl", "1f", "2/3", "1/3", 0.5], ["Bi", "1a", 0, 0, 0], ["Bi", "1d", "1/3", "2/3", 0.5]], "relaxed_in": "r²SCAN+rVV10", "starting_structure": "a calculated one from the Open Quantum Materials Database"}, "ground_state": {"method": "r²SCAN+rVV10", "program": "dft", "energy_above_hull_meV_per_atom": 84, "band_gap_eV": 0.0, "band_gap_with_spin_orbit_eV": 0.0, "magnetic_order": "none"}, "notes_on_the_results": {"notes": ["The remaining notes are on the crystal's structure and ground state.", "Spin–orbit coupling takes the ground state's density of states at the Fermi level from 0.52 to 0.20 per eV per atom. So large a change may come from a sharp peak, and is then unreliable."]}, "run_times": {"this_property": ["HSE06 single point with band energies (8 atoms, 75 k-points, bands at 6 k-points): 72 s on 16 vCPUs (Intel Xeon).", "HSE06+SOC single point with band energies, 2 runs (8 atoms, 75 k-points, bands at 3 k-points): 2.0 to 3.0 min each on 32 vCPUs (AMD EPYC).", "Together these used 3.0 vCPU-hours."]}}